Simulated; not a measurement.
{"formula": "C11H19NO", "space_group": "P2_1", "property": "relaxed structure and formation energy", "method": {"name": "r²SCAN+rVV10", "program": "dft", "known_error": "On molecular and organic crystals with hydrogen in our tests, none with a Hubbard U, it put 14 formation energies 0.1 eV per atom below their measured enthalpies, and made volumes 5% too small, on average. Its competing phases and elements may have used any of our builds. Put on one zero, their energies agreed within 0.13 meV per atom in nine of ten, but about one magnetic run in fifty ended in another state."}, "notes": ["The hull is built from a list of measured and predicted phases of these elements, in the same method. Most of those were relaxed by a learned potential and then loosely by DFT, which in a few left the potential's cell as it was.", "The formation energy leaves out zero-point energy, which matters with so much hydrogen, and in our tests those of compounds rich in N–H bonds lay 0.06 to 0.19 eV per atom below their measured enthalpies.", "The cohesive energy is relative to free atoms, and not to free molecules.", "An organic compound can lie far above the hull and still keep, since its bonds change only over high barriers.", "The groups are judged by their atoms' distances, and leave out bonds to metals.", "A label such as C1 counts that element's sites, in the structure's order.", "The formation energy is relative to graphite, H₂ molecules, O₂ molecules and N₂ molecules.", "Our list of phases has no other structure of this formula, so none was compared.", "In a crystal of molecules, the gap in r²SCAN+rVV10 was typically 35 to 45% narrower than by G₀W₀ in our tests."], "values": {"formation_energy_eV_per_atom": -0.165, "energy_above_hull_meV_per_atom": 124, "cohesive_energy_eV_per_atom": 4.44, "band_gap_eV": 4.48, "gap_is_direct": false, "least_direct_gap_eV": 4.51, "density_g_per_cm3": 1.24, "volume_Å3_per_atom": 7.62, "magnetic_order": "none", "covalent_groups_of_non_metals_per_formula_unit": {"C11H19NO": 1}, "dimensions_of_bonding": 0, "is_polar": true, "nearest_neighbours_Å": {"H–O": 1.0, "H–N": 1.01, "C–H": 1.08, "C–C": 1.33, "C–O": 1.43}, "neighbours": {"C1 and C3": "3 H at 1.09 to 1.10 Å and 1 C at 1.50 Å", "C2": "3 C (1 at 1.34, 1 at 1.50 and 1 at 1.52 Å)", "C4": "2 H at 1.08 Å (117° apart) and 1 C at 1.33 Å", "C5": "1 H at 1.09 Å and 2 C at 1.34 and 1.50 Å (C–C–C 125°)", "C6": "2 H at 1.09 Å (107° apart), 1 N at 1.46 Å and 1 C at 1.54 Å (N–C–C 114°)", "C7": "3 C (1 at 1.33, 1 at 1.50 and 1 at 1.51 Å)", "C8": "1 O at 1.43 Å and 3 C (1 at 1.52, 1 at 1.53 and 1 at 1.54 Å)", "C9 and C11": "2 H at 1.09 to 1.10 Å (105 to 107° apart) and 2 C at 1.50 to 1.54 Å (C–C–C 112°)", "C10": "1 H at 1.10 Å and 3 C (1 at 1.51, 1 at 1.52 and 1 at 1.54 Å)", "H1, H2, H3, H4, H5, H6, H7, H8, H9, H10, H11, H14, H15, H17, H18 and H19": "1 C at 1.08 to 1.10 Å", "H12": "1 O at 1.00 Å, facing 1 N at 1.74 Å (O–H···N 176°)", "H13": "1 N at 1.01 Å", "H16": "1 N at 1.02 Å, facing 1 O at 2.33 Å (N–H···O 136°)", "O": "1 H at 1.00 Å and 1 C at 1.43 Å", "N": "2 H at 1.01 and 1.02 Å (105° apart) and 1 C at 1.46 Å"}, "lowest_mixture_of_other_formulas": [{"formula": "CH4", "space_group": "I-43m", "share_of_atoms": 0.547, "formation_energy_eV_per_atom": -0.258, "structure_is_from": "the Materials Project"}, {"formula": "C", "share_of_atoms": 0.234}, {"formula": "NH3·H2O", "space_group": "Pbca", "share_of_atoms": 0.219, "formation_energy_eV_per_atom": -0.675}], "energy_above_that_mixture_meV_per_atom": 124}, "structure": {"cell": {"a": 7.522, "b": 5.453, "c": 11.987, "beta": 97.52}, "sites": [["C", "2a", -0.0086, 0.0057, 0.1619], ["C", "2a", 0.1778, 0.0608, 0.216], ["C", "2a", 0.1838, 0.9613, 0.6821], ["C", "2a", 0.1946, 0.6099, 0.5535], ["C", "2a", 0.2343, 1, 0.3229], ["C", "2a", 0.2473, 0.4578, 0.1282], ["C", "2a", 0.2797, 0.7528, 0.6338], ["C", "2a", 0.3007, 0.186, 0.1429], ["C", "2a", 0.42, 0.0404, 0.3822], ["C", "2a", 0.4757, 0.7258, 0.6787], ["C", "2a", 0.4967, 0.1594, 0.1956], ["H", "2a", -0.0097, 0.8599, 0.0991], ["H", "2a", 0.0692, 0.666, 0.8829], ["H", "2a", 0.0931, 0.4495, 0.7753], ["H", "2a", 0.039, 0.9493, 0.6584], ["H", "2a", 0.0532, 0.6373, 0.5248], ["H", "2a", 0.1038, 0.4674, 0.0985], ["H", "2a", 0.1412, 0.908, 0.3711], ["H", "2a", 0.2095, 0.9693, 0.7739], ["H", "2a", 0.2294, 0.1371, 0.6515], ["H", "2a", 0.2611, 0.4653, 0.5128], ["H", "2a", 0.2685, 0.5521, 0.2092], ["H", "2a", 0.2952, 0.9042, 0.0378], ["H", "2a", 0.3164, 0.5027, 0.9724], ["H", "2a", 0.4147, 0.0958, 0.4696], ["H", "2a", 0.4187, 0.7698, 0.8521], ["H", "2a", 0.4763, 0.5838, 0.0676], ["H", "2a", 0.4629, 0.4675, 0.8128], ["H", "2a", 0.4631, 0.4073, 0.3298], ["H", "2a", 0.4916, 0.8639, 0.3881], ["O", "2a", 0.2774, 0.086, 0.0317], ["N", "2a", 0.3406, 0.5906, 0.0475]], "relaxed_in": "r²SCAN+rVV10", "before_relaxation": {"source": "a measured one from the Crystallography Open Database", "space_group": "P2_1", "cell": {"a": 7.759, "b": 5.558, "c": 12.278, "beta": 97.98}, "sites": [["C", "2a", 0.0037, 0, 0.1628], ["C", "2a", 0.1863, 0.057, 0.2161], ["C", "2a", 0.194, 0.9571, 0.6816], ["C", "2a", 0.2023, 0.6082, 0.5583], ["C", "2a", 0.2414, 0.9994, 0.3201], ["C", "2a", 0.2508, 0.4475, 0.1284], ["C", "2a", 0.2856, 0.7501, 0.6353], ["C", "2a", 0.3051, 0.1799, 0.1446], ["C", "2a", 0.4232, 0.0398, 0.3794], ["C", "2a", 0.4768, 0.7219, 0.68], ["C", "2a", 0.4947, 0.1573, 0.1968], ["H", "2a", 0.0075, 0.8723, 0.1082], ["H", "2a", 0.0492, 0.6445, 0.8734], ["H", "2a", 0.0657, 0.4463, 0.7809], ["H", "2a", 0.0693, 0.9496, 0.6542], ["H", "2a", 0.0832, 0.6367, 0.5317], ["H", "2a", 0.1239, 0.4543, 0.1036], ["H", "2a", 0.1596, 0.9266, 0.3606], ["H", "2a", 0.2112, 0.9474, 0.7621], ["H", "2a", 0.2419, 0.1091, 0.6586], ["H", "2a", 0.2619, 0.4782, 0.5299], ["H", "2a", 0.2731, 0.5296, 0.2005], ["H", "2a", 0.296, 0.9321, 0.0429], ["H", "2a", 0.321, 0.5161, 0.984], ["H", "2a", 0.416, 0.098, 0.4548], ["H", "2a", 0.4328, 0.7645, 0.8425], ["H", "2a", 0.454, 0.5691, 0.0684], ["H", "2a", 0.4658, 0.49, 0.8122], ["H", "2a", 0.4672, 0.382, 0.3273], ["H", "2a", 0.487, 0.8851, 0.3853], ["O", "2a", 0.283, 0.0806, 0.0354], ["N", "2a", 0.3395, 0.5806, 0.0498]]}}, "measured": ["Measured at 180 K: a = 7.759 Å, b = 5.558 Å, c = 12.278 Å and β = 97.98° (Alves et al., Organic & biomolecular chemistry, 2015; COD 7154464). The relaxed volume is 7.0% smaller. In the measured cell, the relaxed fractional coordinates put every atom but H within 0.10 Å of its measured place, and every H within 0.25 Å. A measured place of H is often rough, above all where it was found with X-rays, which hardly see H and put it too near the atom that it is bonded to."], "notes_on_the_results": {"notes": ["DFT reaches this structure both by itself and after a learned potential has taken the relaxation's first steps. No distortion of lower symmetry was looked for, except any that an order of spins or orbitals brings, so the crystal may be unstable against one.", "Its volume ends 7% smaller than in the measured structure from which it began. The calculation leaves out thermal and zero-point expansion.", "The strongest bonds, judged by their lengths, form separate C₁₁H₁₉ON groups, and the shortest contact between those is H–N at 1.74 Å. Between atoms other than H it is O–N at 2.75 Å.", "No moments survive from a start with parallel spins.", "The band gap is indirect, from a point near k = (0.5, 0.3, 0) to a point near k = (0.46, 0.43, −0.39). At their nearest, the two edges' k-points lie 0.26 Å⁻¹ apart. The least direct gap lies at a point near k = (0.5, 0.37, 0). Here k is in the reciprocal axes of the conventional cell."]}, "run_times": {"relaxation_and_ground_state": ["The learned potential PET-MAD, first guess at the structure, which DFT may not use (64 atoms): 49 s on 4 vCPUs (AMD EPYC).", "r²SCAN+rVV10 single point, 2 runs (64 atoms, 18 k-points, spin-polarised): 14 to 16 s each on 16 vCPUs (AMD EPYC).", "r²SCAN+rVV10 relaxation, 4 runs (64 atoms): from 23 s (80 k-points, 2 steps) to 34 s (18 k-points, 12 steps) on 16 vCPUs (AMD EPYC), summing to 1.8 min.", "r²SCAN+rVV10 single point with band energies, 2 runs (64 atoms, 18 k-points): 18 s (bands at 74 k-points) and 22 s (bands at 47 k-points) on 16 vCPUs (AMD EPYC).", "Together these used 51 vCPU-minutes."]}}